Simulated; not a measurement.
{"formula": "Rb2PtPo2", "space_group": "Immm", "property": "band gap", "method": {"name": "HSE06, without phonons or spin–orbit coupling, but for the values that name the coupling", "program": "dft", "known_error": "In our tests on nine compounds of Pd, Pt or Ir without moments, none an oxide, fluoride or chloride, HSE06 missed the measured gap by 0.3 eV on average, either way."}, "notes": ["HSE06's band edges were sought on its k-mesh, at points where the ground state's bands lie at or near their edges, and where its own levels pointed to a narrower gap. So a place that symmetry doesn't fix is usually taken from those bands, and is only rough.", "The change that spin–orbit coupling makes to the gap is from HSE06 made self-consistent with it.", "Coordinates of k are in the reciprocal axes of the conventional cell.", "The remaining notes are on the crystal's structure and ground state.", "Nearly all the compounds of Po from which the hull is built are copies of like elements' compounds, so a missing competing phase is likelier than usual.", "The ground state's two gaps alone don't show whether spin–orbit coupling has inverted the bands."], "structure": {"cell": {"a": 4.091, "b": 8.19, "c": 10.916}, "sites": [["Rb", "4i", 0, 0, 0.2906], ["Pt", "2b", 0, 0.5, 0.5], ["Po", "4g", 0, 0.2231, 0]], "relaxed_in": "r²SCAN+rVV10", "starting_structure": "a guess, made by putting other elements into another crystal's structure, with its cell estimated from like compounds, by learned potentials and a fit to DFT's volumes"}, "values": {"band_gap_eV": 1.04, "gap_type": "indirect", "valence_top_at": "Γ", "conduction_bottom_at": "near k = (0.27, 0.5, 0)", "least_direct_gap_eV": 1.85, "least_direct_gap_at": "near k = (0.25, 0.5, 0)", "band_gap_with_spin_orbit_eV": 0.42, "least_direct_gap_with_spin_orbit_eV": 1.3}, "ground_state": {"method": "r²SCAN+rVV10", "program": "dft", "energy_above_hull_meV_per_atom": 0, "band_gap_eV": 0.81, "band_gap_with_spin_orbit_eV": 0.24, "magnetic_order": "none"}, "run_times": {"this_property": ["HSE06 single point with band energies, 2 runs (5 atoms): 24 s (128 k-points, bands at 3 k-points) and 36 s (81 k-points, bands at 9 k-points) on 16 vCPUs (Intel Xeon).", "HSE06+SOC single point with band energies (5 atoms, 81 k-points, bands at 2 k-points): 4.6 min on 16 vCPUs (Intel Xeon).", "Together these used 90 vCPU-minutes."]}}